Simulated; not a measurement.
{"formula": "LiBaBS3", "space_group": "P2_1/c", "property": "Seebeck coefficient against doping and temperature", "of": {"carriers": "holes"}, "method": {"name": "Boltzmann equation at a constant relaxation time, on HSE06's bands with spin–orbit coupling, as our own script fitted them to its levels and r²SCAN's", "program": "The DFT code and BoltzTraP2 26.3.1", "known_error": "In our only tests with gaps over 1 eV in r²SCAN, on three oxides and TiCoSb, whose gaps reach 2.2 eV, it fell short of all 14 measured coefficients, typically by a third. Our checks add no k-points between the lines that a note describes, so a value can occasionally be off by several times what they show, above all where many bands cross near an edge, as in a supercell."}, "notes": ["Each mass is that of one parabolic band with as many holes and the same conductivity or Seebeck coefficient.", "The values without an axis are for grains of all orientations side by side. In so low a symmetry the axes are the conductivity's principal ones, which are found anew at each doping and temperature.", "While one sign of carrier conducts, the coefficient depends on how the relaxation time changes with energy, and not on its length. The second set of values has scattering in proportion to the density of states, which in doped crystals missed measurements by more, nearly always falling short, and sometimes had the wrong sign.", "The highest power factor is sought among the dopings of 10¹⁷ to 10²¹ per cm³ that give the coefficient the carriers' own sign, and leave the Fermi level within 0.5 eV of the gap.", "Doping only moves the Fermi level in the static crystal's bands, which is crude at 10²¹ per cm³. Phonon drag and polarons are left out, and whether the crystal can be so doped or so heated isn't calculated.", "The remaining notes are on the crystal's structure and ground state.", "The gap in r²SCAN is typically 20 to 30% too narrow, by our tests."], "values": {"net_doping_per_cm3": [1e+18, 1e+19, 1e+20, 1e+21], "seebeck_coefficient_microvolt_per_K": {"300 K": [546, 350, 165, 43], "600 K": [634, 436, 243, 80], "900 K": [683, 485, 289, 110]}, "seebeck_coefficient_with_scattering_by_density_of_states_microvolt_per_K": {"300 K": [501, 304, 125, 13], "600 K": [584, 386, 194, 31], "900 K": [630, 431, 236, 54]}, "seebeck_coefficient_by_axis_microvolt_per_K": {"best conducting": {"300 K": [545, 348, 164, 44], "600 K": [636, 438, 245, 89], "900 K": [690, 492, 297, 122]}, "second": {"300 K": [547, 350, 165, 42], "600 K": [632, 434, 240, 70], "900 K": [675, 477, 280, 94]}, "third": {"300 K": [554, 357, 171, 44], "600 K": [636, 438, 243, 74], "900 K": [680, 482, 285, 102]}}, "conductivity_over_relaxation_time_1e18_per_ohm_m_s": {"300 K": [0.025, 0.25, 2.4, 20], "600 K": [0.023, 0.23, 2.2, 18], "900 K": [0.02, 0.2, 1.9, 16]}, "conductivity_over_relaxation_time_by_axis_1e18_per_ohm_m_s": {"best conducting": {"300 K": [0.038, 0.38, 3.7, 31], "600 K": [0.035, 0.35, 3.4, 28], "900 K": [0.031, 0.31, 3.0, 25]}, "second": {"300 K": [0.033, 0.32, 3.2, 26], "600 K": [0.03, 0.3, 2.9, 23], "900 K": [0.025, 0.25, 2.4, 19]}, "third": {"300 K": [0.0047, 0.047, 0.47, 3.9], "600 K": [0.0044, 0.044, 0.44, 3.5], "900 K": [0.0038, 0.038, 0.38, 2.9]}}, "fermi_level_below_the_valence_band_top_eV": {"300 K": [-0.1, -0.04, 0.04, 0.22], "600 K": [-0.26, -0.14, -0.01, 0.2], "900 K": [-0.44, -0.26, -0.07, 0.17]}, "conductivity_mass_in_electron_masses": {"300 K": [1.1, 1.1, 1.2, 1.4], "600 K": [1.2, 1.2, 1.3, 1.6], "900 K": [1.4, 1.4, 1.4, 1.8]}, "seebeck_mass_in_electron_masses": {"300 K": [1.5, 1.5, 1.5, 1.4], "600 K": [1.5, 1.5, 1.5, 1.4], "900 K": [1.5, 1.4, 1.4, 1.3]}, "highest_power_factor_over_relaxation_time_1e10_W_per_m_K2_s": {"300 K": 6.7, "600 K": 16, "900 K": 23}, "doping_at_that_power_factor_per_cm3": {"300 K": 1e+20, "600 K": 3e+20, "900 K": 4e+20}, "seebeck_coefficient_at_that_power_factor_microvolt_per_K": {"300 K": 138, "600 K": 154, "900 K": 171}, "gap_of_these_bands_eV": 3.09}, "structure": {"cell": {"a": 7.616, "b": 8.716, "c": 8.715, "beta": 116.16}, "sites": [["Li", "4e", 0.1146, 0.075, 0.2072], ["Ba", "4e", 0.3139, 0.6315, 0.1894], ["B", "4e", 0.2283, 0.1586, 0.9203], ["S", "4e", 0.0138, 0.1556, 0.7112], ["S", "4e", 0.2857, 0.5158, 0.5475], ["S", "4e", 0.3825, 0.1721, 0.4896]], "relaxed_in": "r²SCAN", "starting_structure": "a measured one from the Crystallography Open Database"}, "ground_state": {"method": "r²SCAN", "program": "dft", "energy_above_hull_meV_per_atom": 0, "magnetic_order": "none"}, "notes_on_the_results": {"notes": ["The bands are r²SCAN's, corrected by a fit to HSE06's own levels at 36 k-points. Near the edges the fit misses a point that is left out of it by about 2 meV, on average.", "The bands have a gap of 3.09 eV, against a gap of 2.48 eV in r²SCAN with spin–orbit coupling.", "Within 0.3 eV of their top, the valence bands have maxima at the zone-boundary point k = (0.5, 0, 0) (one valley). Here k is in the reciprocal axes of the conventional cell. Valleys with a barrier of under 15 meV between them count as one. Where two bands cross, the interpolation can make the crossing look like a valley.", "The sums count the calculated bands' states within 1.2 eV of the band edges, with BoltzTraP2's limit on the Fermi function's argument (fd._FD_XMAX) set to 60. For the second set, our script finds the mean squared velocity at each energy in bins of 0.005 meV, on up to eight randomly shifted k-meshes.", "BoltzTraP2 interpolated the bands from 364 k-points that symmetry leaves distinct, and misses further points near the edges by about 1 meV. The crystal's lattice planes lie up to 8.7 Å apart, so each k-point near a band edge was put on a line of 12 across the zone, at right angles to those planes. As a check, the sums were repeated with lines of half as many, and with a Fourier series that is smoother from one line to the next, each time with other random shifts. That changes the given tables of Seebeck coefficients and conductivities by 3% or less, with a coefficient's size taken as at least 86 μV/K and at most 500."]}, "run_times": {"this_property": ["r²SCAN+SOC single point with band energies, 3 runs (24 atoms, 20 k-points): from 15 s (bands at 6 k-points) to 85 s (bands at 105 k-points) on 16 vCPUs (AMD EPYC), summing to 2.6 min.", "Gaussian-process model of a hybrid's correction to the bands, 3 runs: 2 s each on 4 vCPUs (Intel Xeon), summing to 6 s.", "HSE06+SOC single point with band energies, 2 runs (24 atoms, 8 k-points, light settings): 2.0 min (bands at 18 k-points) and 2.0 min (bands at 12 k-points) on 32 vCPUs (AMD EPYC).", "r²SCAN+SOC single point with band energies, 3 runs (24 atoms, 20 k-points): from 2.3 min (bands at 86 k-points) to 3.2 min (bands at 85 k-points) on 16 vCPUs (Intel Xeon), summing to 8.1 min.", "BoltzTraP2, band interpolation and Boltzmann transport, 3 runs (24 atoms, 14 bands): from 16 s (186 irreducible k-points) to 17 s (364 irreducible k-points) on 4 vCPUs (AMD EPYC), summing to 50 s.", "BoltzTraP2, band interpolation and search for valleys (24 atoms, 14 bands, 113 irreducible k-points): 3 s on 4 vCPUs (AMD EPYC).", "Together these used 5.1 vCPU-hours."]}}